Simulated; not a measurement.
{"step": "AlF* + H* → Al* + HF*", "face": "NiAl(100)", "about": "Part of a network of reactions for the thermal atomic layer deposition of NiAl on itself. The slab was cut from the crystal at rev-vdW-DF2's lattice (a = 2.881 Å), and is 8.6 Å thick, with its lowest 57% of atoms held and Al outermost. In rev-vdW-DF2 its surface energy is 26% above that of the lowest face that was tried, (110), at chemical potentials midway between those of the film's equilibria with its two neighbouring solids. In rev-vdW-DF2's tests of this slab with Cl, CO and an adatom, a finer k-mesh than the energies' moved an energy of adsorption by up to 0.02 eV (1.4%), a wider cell (where the site was the same) by 0.007 eV (0.4%), and more held layers by 0.03 eV (1.9%), where the percentages are of those energies' mean size.", "method": "Plane-wave PAW DFT in our DFT code. rev-vdW-DF2 made the structures and vibrations, from starts that learned potentials proposed, and r²SCAN+rVV10, optB88-vdW and RPBE are single points on those structures. optB88-vdW is close kin to rev-vdW-DF2, so their agreement shows little, and RPBE has no dispersion, so it binds large fragments too weakly. A star marks what is adsorbed. Each fragment is alone in its cell on a clean face, where a film that grows is crowded and rough. Energies are electronic, with no zero-point energy unless they say so. The slab is Al48Ni36, with its lowest 48 atoms held, in a cell of 1.00 nm² by 25 Å, with a dipole correction. Its k-mesh is 2×2 shifted for structures and 3×3 shifted for energies, which are extrapolated from a Gaussian smearing of 0.2 eV. Each energy had a search for lower electronic states. rev-vdW-DF2's also tested for a magnet, and the other methods have spin only where it found one. Wavenumbers are with the slab held still, so by the reduced mass the stretch of a bond to one of its atoms is too low, by up to about half where that atom is much the lighter. Reactants and products are each at their lowest found, and apart, from runs that aren't among those timed here. Atoms count as bonded within 1.22 times the sum of their covalent radii plus 0.1 Å, and hollows of different stacking aren't told apart.", "search": "The learned potential PET-MAD began 36 scans and 80 guesses with the bonds half made, and refined the lowest. Another learned potential climbed from 32 copies of the lowest tops. DFT tried 1 of the lowest paths, and a lower one may exist. Moves between sites and conformers are taken to be faster than the step. One calculator jumped between all these structures, which is the likely cause of any warning on its trajectory's energy.", "known_errors": ["Against 15 barriers of small molecules on Ru, Rh, Ir and NiAl, derived from measurements (three are those of functionals that match molecular beams, one of them RPBE), the mean absolute error was 0.41 eV (46% of the mean size) in rev-vdW-DF2, 0.50 (55%) in r²SCAN+rVV10, 0.35 (39%) in optB88-vdW and 0.16 (18%) in RPBE. On average rev-vdW-DF2 put the 7 from the gas 0.56 eV (77%) too low, the 5 splittings on the surface 0.29 eV (31%) too low and the 3 recombinations 0.28 eV (22%) too high. In rev-vdW-DF2, 29 differences between them of over 0.2 eV (0.87 on average) were 58% off, and 86% had the right sign. So rev-vdW-DF2 missed our pass mark (0.2 eV and 25%, with differences under 50% off and 85% right in sign). RPBE met it. Trends between faces are barely tested. No measured case had a halogen, a precursor or a large ligand, or was on Mo or a silicide.", "In all 26 whole reactions that were checked against tabulated enthalpies (of metal halides, carbonyls and RuO₄), all four methods put the way from the gaseous precursor to the film too far uphill, by a mean 1.6 to 1.9 eV a molecule (47% to 57% of the mean size). Their spread doesn't show this error, and how it's shared among the steps is unknown.", "A random 162 steps were searched again on PET-MAD alone, about three times as hard and from another seed. In rev-vdW-DF2 its top was over 0.1 eV lower (about 14% of a typical barrier) in 24, and that much higher in 11. Only 10 of the lower ones were converged saddles that lead to the products, and those were at most 0.5 eV lower.", "As a test of the program alone, VASP made r²SCAN+rVV10 single points on the same structures for 1099 steps of smaller fragments without spin. Its barriers differed from our DFT code's by a mean 0.004 eV (0.6% of their mean size), and by at most 0.03."], "outcome": "On the lowest proposed path DFT couldn't converge this step's saddle, so the barrier is only an estimate, which may be too high or too low. The top is no stationary point: DFT relaxed it with its reacting coordinates held where PET-MAD's path was highest, and with springs on any other bond within the adsorbate that was about to part. ", "in_rev-vdW-DF2": {"apart": {"AlF*": "Al to 4 Al", "H*": "H to 1 Al", "Al*": "Al to 4 Al"}, "at_the_top": {"bonds_to_the_slab_Å": {"Al1–Al(s)": [2.61, 2.62, 2.63, 2.64], "F2–Al(s)": [1.82], "H3–Al(s)": [1.96]}, "own_bonds_Å": {"F2–H3": 1.27}, "bader_charge_e": -0.84, "bader_charges_e": {"Al1": -0.05, "F2": -0.84, "H3": 0.05}, "work_function_eV": {"clean": 4.22, "with_it": 4.36}, "largest_move_of_a_slab_atom_Å": 0.21, "wavenumbers_cm-1": "858i 237i 170 207 209 236 264 441 997"}}, "notes": ["HF* has no energy, as it relaxed to F* + H*."], "doubts": ["Some of these results are doubtful; see the notes after them."], "notes_on_the_results": {"doubts": ["No minimum was found for HF on this face, so the barrier leaves out the products. With HF as a gas they lie 2.38 eV above the reactants in rev-vdW-DF2, and 0.28 eV above this top, so freeing it takes at least that much more."]}, "run_times": ["a search for a fragment's poses with the learned potential PET-MAD (86 atoms): 70 s on 16 vCPUs (AMD EPYC).", "a search for a step's saddles with the learned potential PET-MAD (87 atoms): 2,395 s on 16 vCPUs (Intel Xeon).", "rev-vdW-DF2 search for a saddle and its ends in our DFT code, with the learned potential PET-MAD choosing the steps (87 atoms): 4,415 s on 16 vCPUs (Intel Xeon).", "rev-vdW-DF2 relaxation of a slab in our DFT code (84 atoms): 53 s on 16 vCPUs (Intel Xeon).", "rev-vdW-DF2 single point on a slab in our DFT code, with a search for lower electronic states, 3 runs (84 to 87 atoms): 25 to 516 s each on 16 vCPUs (AMD EPYC, Intel Xeon).", "r²SCAN+rVV10 single point on a slab in our DFT code, with a search for lower electronic states, 2 runs (84 to 87 atoms): 160 to 214 s each on 16 vCPUs (Intel Xeon).", "optB88-vdW single point on a slab in our DFT code, with a search for lower electronic states, 2 runs (84 to 87 atoms): 36 to 37 s each on 16 vCPUs (AMD EPYC).", "RPBE single point on a slab in our DFT code, with a search for lower electronic states, 2 runs (84 to 87 atoms): 58 to 64 s each on 16 vCPUs (Intel Xeon).", "searches for saddles and their ends with a learned potential, and not DFT (87 atoms): 18 s on one shared H100.", "rev-vdW-DF2 force constants of an adsorbate by finite differences in our DFT code (87 atoms): 217 s on 16 vCPUs (Intel Xeon)."]}